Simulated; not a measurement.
{"property": "core-level binding energies and their shifts (XPS)", "surface": "bare α-Al₂O₃(0001)", "species": "SiBr4 (silicon tetrabromide), after a reaction on the surface. It is split into Br3Si (bonded to the surface's Al and O) and Br (bonded to the surface's Al). Within the adsorbate 1 Br–Si bond opened. Within the slab 1 Al–O bond opened.", "structure_from": "r²SCAN+rVV10 in our DFT code relaxed it, after a search with a learned potential. That search was for the whole adsorbate and met this product on the way, so other products may lie lower, and the barrier to it wasn't calculated. In that functional it lies at -3.65 eV from the clean slab and the free adsorbate.", "series": ["Core levels of the products of the adsorption of the compounds SiX4 on bare α-Al₂O₃(0001), changing the ligands", "Core levels of the products of the adsorption of SiBr4 on bare oxides, changing the oxide", "Core levels of the products of the adsorption of SiBr4 on α-Al₂O₃(0001), changing how the surface is ended"], "slab": "The slab was cut from the bulk crystal, with 4 Al–O₃–Al layers, of which the lowest is held. Its back is bare and relaxed. Here its cell has 56 Al, 84 O, Si and 4 Br in all, on 1.37 nm², which makes 0.73 of the added species per nm².", "definition": "A binding energy is the energy that takes one electron out of that atom's core shell, with the other electrons relaxed and the nuclei held, as in the main line of an X-ray photoelectron spectrum (XPS). It counts from the clean face's vacuum level, with the substrate's own lines held where they are on the clean face, as spectra are aligned in practice. A measured spectrum counts from the sample's Fermi level, and so lies several eV lower, so it's the distances between the lines here, the substrate's included, that compare with one. A shift is this line less the other, so that a positive one is a higher binding energy. Its initial-state part is the change in the depth of the shell's Kohn–Sham level without a hole, and its final-state part is the rest, which is negative where the hole is better screened. Satellites, multiplets and vibrations are left out.", "method": "Plane-wave PAW DFT in VASP 6.6.1, in r²SCAN, HSE06 and PBEsol, all on that one structure, with a cutoff of 450 eV, real-space projectors, Gaussian smearing of 0.05 eV, the Γ point, and the Coulomb kernel cut off across the vacuum. The PAW files are Al_GW, O, Si_GW and Br_GW. Each energy is the difference of two self-consistent total energies, with and without the hole (ΔSCF). The hole is spherical and has no spin, and the rest of the core is frozen. The runs have no spin. The electron leaves the slab. Our own classical correction turns the thin slab, with a hole in every cell, into a thick solid with one hole. It treats the hole as a charge in a layered dielectric (after Komsa and Pasquarello, Phys. Rev. Lett. 110, 095505, 2013), whose permittivity is the slab's own answer to a field in r²SCAN. With a hole the bands' fillings are held, with few or no empty bands, so VASP's warnings of too few bands and of their order are expected. The energy is minimised until a step gains under 3 meV, or for at most 16 steps (twice, if those still gain over 30), in PBEsol from the ground state's orbitals, and then in each other functional from the last one's. That aims at the state which grows out of the ground state, though where the hole pulls an empty level down, electrons can drift into it. Charges are Bader's, from critic2, and count the hole's own. They're only a rough guide to a shift, since a hole makes its atom's basin swell, and the border between two atoms of one element moves easily. So a species' gain of Bader electrons overstates what the hole draws from the slab, most of all where its atom is bonded to the surface. A bond here is a distance within about 0.4 Å of the sum of two covalent radii.", "scale": "The calculation gives only differences, so each functional is made to match one measured line of each element, which no shift depends on: Si 2p3/2 at 107.1 eV in SiH4 gas (our estimate from the 107.3 eV that Ozaki et al., 2016 give for Si 2p, which we take for the doublet's centre); Br 3d5/2 at 77.36 eV in HBr gas (as given by Beach, 1985); Al 2p3/2 at 72.7 eV from the Fermi level in aluminium (as given by Preobrajenski et al., 2021), with HSE06 made to match r²SCAN on AlCl3 gas instead; O 1s at 539.9 eV in H2O gas (as given by Ozaki et al., 2016). ", "known_errors": "Our lab check was on OH, water and small molecules on oxides, half of them on TiO₂. r²SCAN missed 14 measured shifts between two lines of one element in one sample by 0.30 eV on average, or 11% of their mean size (HSE06 by 0.31 eV and PBEsol by 0.29 eV), and by 1.1 at most, and had the right sign in 14 of the 14 of 0.2 eV or more. It missed 4 distances between lines of unlike elements by 0.34 eV on average, or 0.16% (HSE06 by 0.26 eV and PBEsol by 0.53 eV), and by 0.5 at most. That met our own marks. It had no case like this one, with such a species on this sort of substrate, so these values' errors may be larger. The scale of Al is set in a metallic crystal, and carries over to other materials less well. On such scales r²SCAN's binding energies of gases were off from measurements by -0.1 to +0.1 eV for Sn, -1.2 to -0.3 eV for Ti, -1.1 to -0.3 eV for Cr, +0.3 to +0.4 eV for Fe and +0.2 to +0.9 eV for Co (at most 0.3%), and no other element was tested. A distance between such a line and another element's has that error too, and shifts between like compounds should be surer. On the molecules by which we chose the PAW files, r²SCAN's shifts differed on average from those of all-electron PySCF, whose whole core relaxes, by 0.18 eV for Si (7%; 6 molecules; 0.11 eV in the final-state part alone), 0.08 eV for Br (3%; 4 molecules; 0.01 eV in the final-state part alone), 0.15 eV for Al (6%; 6 molecules; 0.09 eV in the final-state part alone) and 0.03 eV for O (2%; 8 molecules; 0.05 eV in the final-state part alone). In tests on a few insulators and semiconductors, a line moved by 0.03 eV on average and 0.16 at most with the holes twice as far apart, at the same coverage (21 holes, in PBEsol); by 0.03 eV on average and 0.10 at most with a thicker slab (9 holes, in PBEsol); by 0.01 eV on average and 0.08 at most with a finer k-mesh (15 holes, in PBEsol); by 0.03 eV on average and 0.13 at most with a cutoff of 600 eV and exact projectors (9 holes, in r²SCAN). Between our thin slabs of one compound, the distance of the substrate's own lines from each other varies by up to about 0.4 eV (0.7 in SrTiO₃). No shift of a surface species from a free molecule was checked against measurements, and such a one also has the error of the face's vacuum level. The lines are for this coverage, and include the field of the species in the other cells. In three PBEsol tests outside metals, a quarter of the coverage moved a line by 0.14 to 0.37 eV, or 14 to 27% of the species' change to the vacuum level. A line also depends on its structure: bonds 0.02 Å shorter moved one molecule's Hf 4f by 0.22 eV.", "substrate": {"about": "Its own lines are of a hole on one atom near the clean slab's middle, which is only 3 Å under its outermost atoms, moved by their initial-state shifts to the mean of that element's atoms there.", "binding_energy_eV": {"Al 2p3/2": {"r²SCAN": 78.69, "HSE06": 78.57, "PBEsol": 78.47}, "O 1s": {"r²SCAN": 535.34, "HSE06": 535.24, "PBEsol": 535.46}}, "electronic_permittivity_in_the_slab's_middle_in_r²SCAN": 3.2, "change_of_the_vacuum_level_from_the_clean_face's_in_r²SCAN_eV": 0.71}, "lines": [{"line": "Si 2p3/2", "atom": "Si1", "which_is": "Si in Br3Si, bonded to 3 Br, and to 3 O and Al of the surface", "atoms_like_it_with_itself": 1, "bond_lengths_ang": {"Br": [2.48, 2.49, 2.5], "surface O": [1.75, 1.76, 1.76], "surface Al": [2.42]}, "height_over_the_clean_face's_outermost_heavy_atom_ang": 1.2, "binding_energy_eV": {"r²SCAN": 108.74, "HSE06": 108.85, "PBEsol": 108.51}, "shifts": [{"from": "free SiBr4's Si bonded to 4 Br", "eV": {"r²SCAN": -0.92, "HSE06": -0.88, "PBEsol": -0.97}, "initial-state_part_in_r²SCAN_eV": -0.01, "final-state_part_in_r²SCAN_eV": -0.91}], "in_r²SCAN": {"bader_charge_without_and_with_the_hole_e": [2.82, 2.32], "species'_gain_of_bader_electrons_with_the_hole": 0.55, "correction_for_the_hole's_images_already_included_eV": 2.37}}, {"line": "Br 3d5/2", "atom": "Br2", "which_is": "Br in Br3Si, bonded to Si, and to Al of the surface", "atoms_like_it_with_itself": 3, "bond_lengths_ang": {"Si": [2.48], "surface Al": [2.44]}, "height_over_the_clean_face's_outermost_heavy_atom_ang": 2.7, "binding_energy_eV": {"r²SCAN": 75.17, "HSE06": 75.15, "PBEsol": 75.18}, "shifts": [{"from": "free SiBr4's Br bonded to Si", "eV": {"r²SCAN": -1.38, "HSE06": -1.39, "PBEsol": -1.34}, "initial-state_part_in_r²SCAN_eV": -0.3, "final-state_part_in_r²SCAN_eV": -1.08}], "in_r²SCAN": {"bader_charge_without_and_with_the_hole_e": [-0.67, 0.04], "species'_gain_of_bader_electrons_with_the_hole": 0.19, "range_of_the_like_atoms'_initial-state_shifts_from_this_one_eV": [-0.01, 0.06], "correction_for_the_hole's_images_already_included_eV": 2.46}}, {"line": "Br 3d5/2", "atom": "Br3", "which_is": "Br, bonded to Al of the surface", "atoms_like_it_with_itself": 1, "bond_lengths_ang": {"surface Al": [2.3]}, "height_over_the_clean_face's_outermost_heavy_atom_ang": 2.8, "binding_energy_eV": {"r²SCAN": 73.12, "HSE06": 73.09, "PBEsol": 73.2}, "shifts": [{"from": "free SiBr4's Br bonded to Si", "eV": {"r²SCAN": -3.43, "HSE06": -3.46, "PBEsol": -3.33}, "initial-state_part_in_r²SCAN_eV": -2.85, "final-state_part_in_r²SCAN_eV": -0.58}], "in_r²SCAN": {"bader_charge_without_and_with_the_hole_e": [-0.83, 0.04], "species'_gain_of_bader_electrons_with_the_hole": 0.14, "correction_for_the_hole's_images_already_included_eV": 2.51}}, {"line": "Al 2p3/2", "atom": "Al4", "which_is": "surface Al bonded to 6 O, and to Si of the species", "atoms_like_it_with_itself": 1, "bond_lengths_ang": {"O": [1.81, 1.82, 1.82, 1.92, 1.93, 1.94], "species Si": [2.42]}, "height_over_the_clean_face's_outermost_heavy_atom_ang": -1.2, "binding_energy_eV": {"r²SCAN": 79.18, "HSE06": 79.05, "PBEsol": 78.93}, "shifts": [{"from": "the substrate's own line", "eV": {"r²SCAN": 0.49, "HSE06": 0.48, "PBEsol": 0.46}, "initial-state_part_in_r²SCAN_eV": 0.52, "final-state_part_in_r²SCAN_eV": -0.03}], "in_r²SCAN": {"bader_charge_without_and_with_the_hole_e": [2.5, 2.97], "correction_for_the_hole's_images_already_included_eV": 2.2}}, {"line": "O 1s", "atom": "O5", "which_is": "surface O bonded to 2 Al, and to Si of the species", "atoms_like_it_with_itself": 3, "bond_lengths_ang": {"Al": [1.81, 1.94], "species Si": [1.76]}, "height_over_the_clean_face's_outermost_heavy_atom_ang": 0.1, "binding_energy_eV": {"r²SCAN": 536.83, "HSE06": 536.76, "PBEsol": 536.89}, "shifts": [{"from": "the substrate's own line", "eV": {"r²SCAN": 1.5, "HSE06": 1.52, "PBEsol": 1.43}, "initial-state_part_in_r²SCAN_eV": 1.46, "final-state_part_in_r²SCAN_eV": 0.04}], "in_r²SCAN": {"bader_charge_without_and_with_the_hole_e": [-1.66, -0.97], "correction_for_the_hole's_images_already_included_eV": 2.3}}, {"line": "Al 2p3/2", "atom": "Al6", "which_is": "surface Al bonded to 3 O, and to Br of the species", "atoms_like_it_with_itself": 1, "bond_lengths_ang": {"O": [1.76, 1.76, 1.77], "species Br": [2.3]}, "height_over_the_clean_face's_outermost_heavy_atom_ang": 0.5, "binding_energy_eV": {"r²SCAN": 77.88, "HSE06": 77.8, "PBEsol": 77.77}, "shifts": [{"from": "the substrate's own line", "eV": {"r²SCAN": -0.81, "HSE06": -0.77, "PBEsol": -0.7}, "initial-state_part_in_r²SCAN_eV": -0.99, "final-state_part_in_r²SCAN_eV": 0.18}], "in_r²SCAN": {"bader_charge_without_and_with_the_hole_e": [2.46, 2.81], "correction_for_the_hole's_images_already_included_eV": 2.32}}, {"line": "Al 2p3/2", "atom": "Al7", "which_is": "surface Al bonded to 3 O, and to Br of the species", "atoms_like_it_with_itself": 3, "bond_lengths_ang": {"O": [1.7, 1.7, 1.81], "species Br": [2.44]}, "height_over_the_clean_face's_outermost_heavy_atom_ang": 0.4, "binding_energy_eV": {"r²SCAN": 79.21, "HSE06": 79.15, "PBEsol": 79.05}, "shifts": [{"from": "the substrate's own line", "eV": {"r²SCAN": 0.52, "HSE06": 0.58, "PBEsol": 0.57}, "initial-state_part_in_r²SCAN_eV": 0.36, "final-state_part_in_r²SCAN_eV": 0.16}], "in_r²SCAN": {"bader_charge_without_and_with_the_hole_e": [2.45, 2.8], "correction_for_the_hole's_images_already_included_eV": 2.3}}], "agreement_of_the_functionals": {"shifts_whose_sign_they_agree_on": 7, "shifts_whose_sign_they_disagree_on": 0, "their_mean_span": "0.08 eV, or 6% of the shifts' mean size"}, "clean_face's_top_atoms'_binding_energies_in_r²SCAN_eV": ["Al bonded to 3 O, 0.0 Å deep: 79.04", "O bonded to 3 Al, 0.1 Å deep: 535.48", "Al bonded to 6 O, 1.0 Å deep: 78.19", "Al bonded to 6 O, 1.3 Å deep: 78.65"], "structure": {"about": "In Å, with z along the outward normal. The atoms with lines are numbered, and the rest of the species and the slab's nearest atoms follow.", "cell_ang": [[12.576, 0.0, 0.0], [-6.288, 10.891, 0.0], [0.0, 0.0, 20.0]], "atoms": ["Si1 0.00 0.00 0.00", "Br2 -2.00 0.13 1.45", "Br3 -3.55 4.12 1.58", "Al4 -0.02 0.02 -2.42", "O5 1.31 -0.47 -1.08", "Al6 -3.58 4.13 -0.72", "Al7 -2.78 -0.42 -0.79", "Br 1.12 1.69 1.46", "Br 0.90 -1.80 1.46", "O -2.95 1.13 -1.45", "O -3.96 -1.54 -1.32", "O -0.25 1.37 -1.06", "O -1.06 -0.90 -1.08", "O -3.85 5.75 -1.38", "O -4.85 3.13 -1.41", "O -2.06 3.53 -1.39", "O -1.39 0.52 -3.49", "Al 1.77 -2.20 -0.79", "O 0.25 -1.43 -3.48", "O 1.12 0.96 -3.48", "Al 2.75 0.59 -2.59", "Al 1.00 2.64 -0.79", "Al -0.01 0.01 -4.89", "O 2.45 2.01 -1.44", "O 4.04 -0.01 -1.35", "O 0.50 -3.13 -1.45", "Al -0.87 -2.68 -2.59", "Al -1.93 2.15 -2.59", "O 3.32 -2.65 -1.32", "O 3.04 -1.04 -3.46", "Al -4.51 1.59 -2.22", "O -5.62 0.47 -1.34", "Al -0.92 4.64 -2.18"]}, "run_times": ["the ground state of a slab in VASP, in PBEsol and then r²SCAN and then HSE06, with its answer to a field (145 atoms): 1,094 s on 16 vCPUs (Intel Xeon).", "a core hole of a slab in VASP, in PBEsol and then r²SCAN and then HSE06, 7 runs (145 atoms): 755 to 1,549 s each on 16 vCPUs (AMD EPYC)."]}